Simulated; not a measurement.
{"formula": "W2MnRh9", "space_group": "P4/mmm", "property": "magnetic ground state among collinear orders", "method": {"name": "r²SCAN", "program": "dft", "known_error": "On metals of V to Ni other than oxides and halides in our tests, it told rightly whether a magnet has a net moment or is an antiferromagnet in 82 of 96, made strong magnets' net moments 14% too large on average, and gave moments to 13 of 22 that have no magnetic order. Its competing phases and elements may have used any of our builds. Put on one zero, their energies agreed within 0.13 meV per atom in nine of ten, but about one magnetic run in fifty ended in another state."}, "notes": ["The moments are spins alone, and a site's is that within a sphere whose radius is about 0.4 of its atom's shortest bond.", "A label such as Rh1 counts that element's sites, in the structure's order.", "The values with spin–orbit coupling rest on a further run, with no atom moved and the spins started along c. All the others leave it out.", "The polarisation is averaged over about 0.1 eV.", "Moments that are too large can reverse the polarisation's sign, as they do in iron.", "In our tests r²SCAN made most magnetic metals' net moments too large, a few by over half. A weak moment can be several times too large, and even a large one may not be real."], "caution": "Some of these results are doubtful; see the notes after them.", "values": {"magnetic_order": "ferromagnetic", "kind_of_order_is_decided_in_this_method": false, "net_moment_μB_per_formula_unit": 3.86, "magnetisation_T": 0.27, "site_moments_μB": {"Mn": 3.92, "Rh1": -0.03}, "spin_polarisation_at_fermi_level_percent": 15, "with_spin_orbit": {"sizes_of_spin_moments_μB": {"Mn": 3.93}, "net_spin_moment_μB_per_formula_unit": 3.96}, "without_it_on_the_same_k_points": {"sizes_of_spin_moments_μB": {"Mn": 3.94}, "net_spin_moment_μB_per_formula_unit": 3.99}, "list_of_orders": [{"order": "parallel spins", "energy_meV_per_magnetic_atom": 0}, {"order": "spins opposed in none of the Mn–Mn pairs at 3.83 Å and all at 11.46 Å", "energy_meV_per_magnetic_atom": 11.4}, {"order": "spins opposed in all of the Mn–Mn pairs at 3.83 Å and half at 11.46 Å", "energy_meV_per_magnetic_atom": 51}, {"order": "spins opposed in all of the Mn–Mn pairs at 3.83 Å and all at 11.46 Å", "energy_meV_per_magnetic_atom": 63}]}, "structure": {"cell": {"a": 3.831, "c": 11.461}, "sites": [["W", "2g", 0, 0, 0.3273], ["Mn", "1a", 0, 0, 0], ["Rh", "1c", 0.5, 0.5, 0], ["Rh", "2e", 0, 0.5, 0.5], ["Rh", "2h", 0.5, 0.5, 0.3354], ["Rh", "4i", 0, 0.5, 0.1713]], "relaxed_in": "r²SCAN", "starting_structure": "a calculated one from the Alexandria database"}, "ground_state": {"method": "r²SCAN", "program": "dft", "energy_above_hull_meV_per_atom": 2}, "notes_on_the_results": {"notes": ["By their coarse meshes of k-points, the list's energies can be several meV off.", "The magnetic order is undecided, since the lowest states are too close to rank with confidence. One of them has opposed spins and no net moment, and the values are for another.", "This is the lowest state found from seven collinear starts. The list's distances and energies, per Mn, are from rougher runs with fewer k-points, on the structure relaxed from parallel spins. With the full k-points, and relaxed only where that promised a gain, the best other state lies 3.3 meV per Mn higher. The list leaves out further states, from +64 up."]}}